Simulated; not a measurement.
{"formula": "Ca2CuAuP2", "space_group": "P-6m2", "property": "relaxed structure and formation energy", "method": {"name": "r²SCAN", "program": "our DFT code", "known_error": "On compounds other than oxides and halides in our tests, it missed measured formation enthalpies by 0.06 eV per atom and volumes by 1.6% on average. Its competing phases and elements may have used any of our builds. Put on one zero, their energies agreed within 0.13 meV per atom in nine of ten, but about one magnetic run in fifty ended in another state."}, "notes": ["A learned potential took the relaxation's first steps, and DFT finished it. No distortion of lower symmetry was looked for, except any that an order of spins or orbitals brings, so the crystal may be unstable against one.", "The values with spin–orbit coupling rest on a further run, with no atom moved. All the others leave it out. In our tests on six compounds, our DFT code and VASP differed by 0.01 eV per atom on average in the coupling's effect on the formation energy.", "The hull is built from a list of measured and predicted phases of these elements, in the same method. Most of those were relaxed by a learned potential and then loosely by DFT, which in a few left the potential's cell as it was.", "In our tests the cohesive energies of 22 transition metals missed by 0.4 eV per atom on average, and a compound carries its elements' errors in proportion.", "The states at the Fermi level are averaged over about 0.1 eV.", "A label such as P1 counts that element's sites, in the structure's order.", "Our list of phases has no other structure of this formula, so none was compared."], "structure": {"cell": {"a": 4.152, "c": 7.914}, "sites": [["Ca", "2g", 0, 0, 0.2454], ["Cu", "1c", "1/3", "2/3", 0], ["Au", "1f", "2/3", "1/3", 0.5], ["P", "1d", "1/3", "2/3", 0.5], ["P", "1e", "2/3", "1/3", 0]], "relaxed_in": "r²SCAN", "before_relaxation": {"source": "a calculated one from the Open Quantum Materials Database", "space_group": "P-6m2", "cell": {"a": 4.18, "c": 7.894}, "sites": [["Ca", "2g", 0, 0, 0.2451], ["Cu", "1c", "1/3", "2/3", 0], ["Au", "1f", "2/3", "1/3", 0.5], ["P", "1d", "1/3", "2/3", 0.5], ["P", "1e", "2/3", "1/3", 0]]}}, "values": {"formation_energy_eV_per_atom": -0.978, "energy_above_hull_meV_per_atom": 28, "cohesive_energy_eV_per_atom": 4.02, "band_gap_eV": 0.0, "states_at_fermi_level_per_eV_per_atom": 0.1, "unenhanced_sommerfeld_coefficient_mJ_per_K2_per_mol_of_atoms": 0.23, "density_g_per_cm3": 5.66, "volume_Å3_per_atom": 19.7, "magnetic_order": "none", "formation_energy_with_spin_orbit_eV_per_atom": -0.988, "band_gap_with_spin_orbit_eV": 0.0, "states_at_fermi_level_with_spin_orbit_per_eV_per_atom": 0.08, "dimensions_of_bonding": 3, "is_polar": false, "nearest_neighbours_Å": {"Au–P": 2.4, "Cu–P": 2.4, "Ca–Cu": 3.09}, "neighbours": {"Ca": "3 Cu at 3.09 Å, 6 P (3 at 3.09 and 3 at 3.13 Å) and 3 Au at 3.13 Å [CaP₆ octahedron, angles 83 to 96°]", "Cu": "3 P at 2.40 Å and 6 Ca at 3.09 Å [CuP₃ trigonal plane]", "Au": "3 P at 2.40 Å and 6 Ca at 3.13 Å [AuP₃ trigonal plane]", "P1": "3 Au at 2.40 Å and 6 Ca at 3.13 Å", "P2": "3 Cu at 2.40 Å and 6 Ca at 3.09 Å"}, "shortest_distances_of_other_pairs_Å": {"Ca–Ca": 3.88}, "lowest_mixture_of_other_formulas": [{"formula": "CaAuP", "space_group": "P6_3/mmc", "share_of_atoms": 0.5, "formation_energy_eV_per_atom": -1.014, "structure_is_from": "the Materials Project"}, {"formula": "CaCuP", "space_group": "P6_3/mmc", "share_of_atoms": 0.5, "formation_energy_eV_per_atom": -0.997, "structure_is_from": "the Materials Project"}], "energy_above_that_mixture_meV_per_atom": 28}, "notes_on_the_results": {"notes": ["Through its 6 P, Ca shares faces with 2 Ca, edges with 6 Ca, 3 Cu and 3 Au, and corners with 12 Ca (Ca–P–Ca 134 to 135°), 3 Cu and 3 Au. Through its 3 P, Cu shares edges with 6 Ca, and corners with 6 Ca and 6 Cu (Cu–P–Cu 120°). Through its 3 P, Au shares edges with 6 Ca, and corners with 6 Ca and 6 Au (Au–P–Au 120°).", "The formation energy is relative to fcc Ca, fcc Cu, fcc Au and black P (measured enthalpies usually start from red P or else from white P, which lies higher).", "No lower state came from starting with parallel spins.", "It has no gap, as the valence and conduction bands overlap, by at least 0.25 eV.", "With spin–orbit coupling it has no gap, as the valence and conduction bands overlap by at least 0.19 eV. Without it there is none, as they overlap by at least 0.25 eV. The two overlaps come from different k-points, so a change in them needn't all be the coupling's."]}, "run_times": {"relaxation_and_ground_state": ["The learned potential PET-MAD, first guess at the structure, which DFT may not use (6 atoms): 17 s on 4 vCPUs (AMD EPYC).", "Our DFT code, r²SCAN single point, 5 runs (6 atoms): from 10 s (405 k-points, light settings) to 15 s (1,008 k-points) on 4 vCPUs, summing to 62 s.", "Our DFT code, r²SCAN relaxation (6 atoms, 405 k-points, 4 steps): 17 s on 4 vCPUs (Intel Xeon).", "Our DFT code, r²SCAN relaxation (6 atoms, 1,008 k-points, 4 steps): 11 s on 16 vCPUs (AMD EPYC).", "Our DFT code, r²SCAN single point with band energies, 3 runs (6 atoms, 500 k-points): from 8 s (bands at 9 k-points) to 15 s (bands at 168 k-points) on 4 vCPUs (AMD EPYC), summing to 33 s.", "Our DFT code, r²SCAN single point with band energies (6 atoms, 500 k-points, bands at 480 k-points): 9 s on 16 vCPUs (AMD EPYC).", "Our DFT code, r²SCAN single point with density of states (6 atoms, 196 k-points, 1,568-point k-mesh for the density of states): 14 s on 4 vCPUs (AMD EPYC).", "Our DFT code, r²SCAN+SOC single point with density of states (6 atoms, 196 k-points, 1,568-point k-mesh for the density of states): 15 s on 16 vCPUs (AMD EPYC).", "Our DFT code, r²SCAN+SOC single point with band energies (6 atoms, 196 k-points, bands at 10 k-points): 16 s on 4 vCPUs (AMD EPYC).", "Together these used 20 vCPU-minutes."]}}